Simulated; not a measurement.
{"formula": "Ba2PdAu3Al4", "space_group": "P-4m2", "property": "plasma frequency and Fermi velocity", "method": {"name": "r²SCAN", "program": "The DFT code and BoltzTraP2 26.3.1", "known_error": "In our tests on 28 metals, its plasma frequencies missed the measured ones by 13% in the median and were mostly too high, most of all in the magnets Fe and FeSn, at 1.7 and 2.6 times the measured."}, "notes": ["BoltzTraP2 interpolated the bands from 594 irreducible k-points. The sums over the Fermi surface are at 300 K, without spin–orbit coupling. The plasma frequency is Drude's, unscreened. All electrons are taken to have one mean free path λ, which isn't calculated. Correlations that make electrons heavier are left out."], "structure": {"cell": {"a": 4.607, "c": 10.538}, "sites": [["Ba", "2g", 0, 0.5, 0.2467], ["Pd", "1a", 0, 0, 0], ["Au", "1b", 0.5, 0.5, 0], ["Au", "2g", 0, 0.5, 0.6267], ["Al", "1c", 0.5, 0.5, 0.5], ["Al", "1d", 0, 0, 0.5], ["Al", "2g", 0, 0.5, 0.8872]], "relaxed_in": "r²SCAN", "starting_structure": "a calculated one from the Alexandria database"}, "values": {"plasma_frequency_eV": 4.18, "rms_fermi_velocity_1e5_m_per_s": 5.26, "resistivity_times_mean_free_path_1e-16_ohm_m2": 15.8, "lowest_plasma_frequency_eV": 3.22, "highest_plasma_frequency_eV": 4.59, "resistivity_times_mean_free_path_along_best_axis_1e-16_ohm_m2": 12.9, "resistivity_times_mean_free_path_along_worst_axis_1e-16_ohm_m2": 28.9}, "ground_state": {"method": "r²SCAN", "program": "dft", "energy_above_hull_meV_per_atom": 77, "magnetic_order": "none"}, "notes_on_the_results": {"notes": ["The plasma frequency is 4.59 eV in the ab plane and 3.22 along c, with a root mean square of 4.18. On their own k-mesh, these sums have 0.54 states per eV and atom at the Fermi level.", "The resistivity times λ is 12.9 × 10⁻¹⁶ Ω m² in the ab plane and 28.9 along c, with a harmonic mean of 15.8."]}, "run_times": {"this_property": ["r²SCAN single point with band energies (10 atoms, 196 k-points, bands at 40 k-points): 32 s on 4 vCPUs (AMD EPYC).", "r²SCAN single point with band energies, 6 runs (10 atoms, 196 k-points): from 16 s (bands at 228 k-points) to 30 s (bands at 594 k-points) on 16 vCPUs (AMD EPYC), summing to 2.1 min.", "BoltzTraP2, band interpolation and Boltzmann transport, 4 runs (10 atoms, 8 bands): from 5 s (40 irreducible k-points) to 9 s (594 irreducible k-points) on 4 vCPUs (AMD EPYC), summing to 26 s.", "Together these used 38 vCPU-minutes."]}}